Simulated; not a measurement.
{"formula": "CsPSeS2", "space_group": "Immm", "property": "phonon spectrum", "method": {"name": "harmonic phonons by finite displacements in r²SCAN+rVV10", "program": "The DFT code for the forces and phonopy 4.13 for the interpolation, with our own scripts for the force constants and sums", "known_error": "In our tests of r²SCAN on insulators without moments, the highest optical frequency at Γ, without any longitudinal shift, was typically 1.3% from the measured one (91 crystals) and the entropy at 298 K 1.2% (62), with nine in ten within about 6 and 4%, but one soft polar mode was 30% too low."}, "notes": ["The force constants are from frozen waves at 5 distinct wavevectors, on a superlattice that is at least 14 Å across.", "The LO–TO splitting is from Born charges and ε∞ found by perturbation theory with r²SCAN.", "The optical frequencies at Γ are without the shift of the longitudinal modes.", "The sums over the modes are given whether or not the crystal survives to each temperature, and leave out anharmonicity and thermal expansion.", "An instability between the calculated wavevectors could be missed, as could a weak one to a uniform strain.", "The Debye temperature is that of a Debye spectrum with the same mean frequency, and can lie far from the usual one, which rests on the sound waves.", "The dispersion's lines are in the reciprocal axes of the conventional cell, and run from Γ up to the wave that doubles the primitive cell. A point with * is interpolated, which is least sure for the lowest branches, and can make a real mode imaginary. At ζ = 0 the longitudinal modes have their shift for that direction.", "Wavevectors q are in the reciprocal axes of the conventional cell.", "The remaining notes are on the crystal's structure and ground state.", "The gap in r²SCAN+rVV10 is typically 20 to 30% too narrow, by our tests."], "structure": {"cell": {"a": 7.272, "b": 8.601, "c": 9.633}, "sites": [["Cs", "4g", 0, 0.2681, 0], ["P", "4i", 0, 0, 0.3364], ["Se", "4h", 0, 0.1964, 0.5], ["S", "8m", 0.2339, 0, 0.2314]], "relaxed_in": "r²SCAN+rVV10", "starting_structure": "a calculated one, made by putting other elements into a structure from the Materials Project or the Crystallography Open Database and relaxing it with the learned potential PET-OMat"}, "values": {"has_imaginary_modes": false, "highest_frequency_cm-1": 676, "optical_frequencies_at_gamma_cm-1": [32, 48, 61, 65, 70, 75, 75, 81, 89, 91, 118, 141, 150, 153, 183, 184, 200, 202, 220, 289, 304, 324, 436, 524, 577, 648, 655], "highest_longitudinal_frequency_at_gamma_cm-1": 676, "frequencies_at_zone_boundary_cm-1": {"q = (0, 1/2, 1/2)": [21, 21, 39, 43, 47, 57, 63, 68, 78, 78, 81, 92, 96, 127, 134, 151, 157, 183, 184, 198, 203, 220, 288, 309, 323, 431, 541, 580, 644, 649], "q = (0, 0, 1)": [24, 32, 42, 45, 47, 61, 65, 69, 73, 73, 83, 96, 102, 127, 134, 155, 162, 181, 184, 197, 203, 221, 287, 308, 324, 424, 541, 589, 635, 652], "q = (1/2, 0, 1/2)": [30, 33, 44, 48, 62, 67, 69, 70, 70, 75, 83, 90, 93, 127, 134, 149, 156, 182, 188, 198, 204, 219, 287, 302, 320, 427, 530, 577, 656, 663], "q = (1/2, 1/2, 0)": [31, 35, 38, 52, 62, 68, 69, 71, 71, 72, 85, 87, 95, 128, 134, 150, 157, 181, 187, 200, 202, 219, 287, 300, 321, 428, 524, 578, 650, 661]}, "dispersion_cm-1": {"(ζ, 0, 0)": {"ζ = 0": [0, 0, 0, 32, 48, 61, 65, 70, 75, 75, 83, 89, 101, 118, 141, 150, 153, 183, 183, 200, 202, 220, 289, 304, 324, 436, 524, 577, 655, 676], "ζ = 1/2*": [28, 33, 39, 58, 62, 66, 67, 67, 69, 70, 85, 90, 98, 127, 133, 150, 158, 182, 186, 200, 201, 220, 287, 299, 321, 427, 526, 580, 653, 665], "ζ = 1": [24, 32, 42, 45, 47, 61, 65, 69, 73, 73, 83, 96, 102, 127, 134, 155, 162, 181, 184, 197, 203, 221, 287, 308, 324, 424, 541, 589, 635, 652]}, "(0, ζ, 0)": {"ζ = 0": [0, 0, 0, 32, 48, 65, 70, 71, 75, 75, 81, 89, 91, 118, 141, 150, 156, 183, 183, 200, 202, 220, 289, 304, 324, 439, 524, 577, 648, 655], "ζ = 1/2*": [17, 24, 39, 43, 43, 55, 70, 71, 75, 78, 79, 93, 97, 127, 135, 152, 160, 181, 184, 199, 202, 221, 287, 308, 324, 432, 531, 580, 643, 649], "ζ = 1": [24, 32, 42, 45, 47, 61, 65, 69, 73, 73, 83, 96, 102, 127, 134, 155, 162, 181, 184, 197, 203, 221, 287, 308, 324, 424, 541, 589, 635, 652]}, "(0, 0, ζ)": {"ζ = 0": [0, 0, 0, 32, 48, 61, 65, 75, 75, 78, 81, 89, 91, 118, 141, 150, 153, 183, 183, 200, 202, 220, 289, 316, 324, 436, 563, 577, 648, 655], "ζ = 1/2*": [15, 26, 36, 40, 46, 57, 63, 71, 74, 77, 81, 93, 97, 122, 138, 152, 157, 182, 184, 197, 204, 220, 288, 312, 323, 430, 547, 587, 642, 655], "ζ = 1": [24, 32, 42, 45, 47, 61, 65, 69, 73, 73, 83, 96, 102, 127, 134, 155, 162, 181, 184, 197, 203, 221, 287, 308, 324, 424, 541, 589, 635, 652]}}, "density_of_states": {"bin_width_cm-1": 40, "percent_of_modes": [9, 24, 10, 13, 9, 7, 0, 7, 3, 0, 3, 0, 0, 3, 3, 0, 6]}, "mean_frequency_cm-1": 204, "mean_frequency_by_element_cm-1": {"Cs": 59, "P": 389, "Se": 139, "S": 217}, "debye_temperature_of_the_mean_frequency_K": 392, "widest_gap_cm-1": 100, "branch_groups": [{"branches": 13, "range_cm-1": [0, 102], "kinetic_energy_percent": {"Cs": 46, "S": 26, "Se": 22}}, {"branches": 2, "range_cm-1": [118, 141], "kinetic_energy_percent": {"S": 79, "Se": 19}}, {"branches": 2, "range_cm-1": [149, 162], "kinetic_energy_percent": {"S": 68, "Se": 25}}, {"branches": 2, "range_cm-1": [181, 188], "kinetic_energy_percent": {"S": 61, "Se": 28, "P": 11}}, {"branches": 2, "range_cm-1": [197, 204], "kinetic_energy_percent": {"S": 64, "Se": 27}}, {"branches": 1, "range_cm-1": [219, 221], "kinetic_energy_percent": {"Se": 69, "S": 31}}, {"branches": 1, "range_cm-1": [286, 289], "kinetic_energy_percent": {"P": 88}}, {"branches": 2, "range_cm-1": [299, 324], "kinetic_energy_percent": {"S": 51, "P": 35, "Se": 14}}, {"branches": 1, "range_cm-1": [424, 439], "kinetic_energy_percent": {"P": 81, "Se": 14}}, {"branches": 1, "range_cm-1": [523, 563], "kinetic_energy_percent": {"S": 55, "P": 44}}, {"branches": 1, "range_cm-1": [575, 589], "kinetic_energy_percent": {"P": 56, "S": 44}}, {"branches": 2, "range_cm-1": [635, 676], "kinetic_energy_percent": {"P": 62, "S": 38}}], "zero_point_energy_meV_per_atom": 38.0, "vibrational_free_energy_meV_per_atom": {"50 K": 37, "100 K": 30, "200 K": 7, "298 K": -26, "600 K": -169, "1000 K": -417}, "vibrational_entropy_J_per_K_mol_atoms": {"50 K": 7.2, "100 K": 15.9, "200 K": 28.3, "298 K": 36.8, "600 K": 53.0, "1000 K": 65.5}, "isochoric_heat_capacity_J_per_K_mol_atoms": {"50 K": 9.7, "100 K": 15.4, "200 K": 20.1, "298 K": 22.2, "600 K": 24.1, "1000 K": 24.6}, "isochoric_specific_heat_at_298_K_J_per_g_K": 0.361, "mean_on_site_force_constant_N_per_m": {"Cs": 31, "P": 351, "Se": 128, "S": 146}, "rms_displacement_along_one_axis_at_298_K_Å": {"Cs": 0.171, "P": 0.151, "Se": 0.161, "S": 0.172}, "rms_displacement_along_one_axis_at_0_K_Å": {"Cs": 0.051, "P": 0.054, "Se": 0.051, "S": 0.066}, "rms_displacement_by_axis_at_298_K_Å": {"Cs": {"a": 0.159, "b": 0.17, "c": 0.182}, "P": {"a": 0.14, "b": 0.171, "c": 0.138}, "Se": {"a": 0.167, "b": 0.16, "c": 0.155}, "S": {"a": 0.149, "b": 0.203, "c": 0.161}}}, "ground_state": {"method": "r²SCAN+rVV10", "program": "dft", "energy_above_hull_meV_per_atom": 5, "magnetic_order": "none"}, "notes_on_the_results": {"notes": ["The zone's boundary is listed only where a wave doubles the cell. The softest mode there has 44% of its kinetic energy on Cs, 36% on Se and 13% on S, and moves the atoms mostly along a. Se moves furthest."]}, "run_times": {"this_property": ["r²SCAN+rVV10 single point (10 atoms, 128 k-points): 30 s on 4 vCPUs (Intel Xeon).", "r²SCAN+rVV10 single point, 42 runs: from 7 s (10 atoms, 128 k-points) to 65 s (20 atoms, 64 k-points) on 16 vCPUs, summing to 20 min.", "r²SCAN DFPT permittivity and Born charges with their ground state (10 atoms, 72 k-points, further k-points of its own for the field's response): 19 s on 16 vCPUs (Intel Xeon).", "phonopy, phonon spectrum and thermal properties from given force constants (10 atoms): 3 s on 4 vCPUs (AMD EPYC).", "phonopy, phonon density of states from given force constants (10 atoms): 3 s on 4 vCPUs (AMD EPYC).", "phonopy, phonon dispersion from given force constants (10 atoms): 2 s on 4 vCPUs (AMD EPYC).", "Together these used 5.3 vCPU-hours."]}}